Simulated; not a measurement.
{"formula": "Ba4PI3", "space_group": "Cmmm", "property": "relaxed structure and formation energy", "method": {"name": "r²SCAN+rVV10", "program": "dft"}, "notes": ["A learned potential took the relaxation's first steps, and DFT finished it. No distortion of lower symmetry was looked for, except any that an order of spins or orbitals brings, so the crystal may be unstable against one.", "The values with spin–orbit coupling rest on a further run, with no atom moved. All the others leave it out.", "The hull is built from a list of measured and predicted phases of these elements, in the same method. Most of those were relaxed by a learned potential and then loosely by DFT, which in a few left the potential's cell as it was.", "The states at the Fermi level are averaged over about 0.1 eV.", "A label such as Ba1 counts that element's sites, in the structure's order.", "The formation energy is relative to bcc Ba, black P (measured enthalpies usually start from red P or else from white P, which lies higher) and solid I₂.", "Our list of phases has no other structure of this formula, so none was compared."], "values": {"formation_energy_eV_per_atom": -1.658, "energy_above_hull_meV_per_atom": 1, "cohesive_energy_eV_per_atom": 3.76, "band_gap_eV": 0.0, "states_at_fermi_level_per_eV_per_atom": 0.4, "unenhanced_sommerfeld_coefficient_mJ_per_K2_per_mol_of_atoms": 0.95, "density_g_per_cm3": 4.93, "volume_Å3_per_atom": 40.5, "magnetic_order": "none", "formation_energy_with_spin_orbit_eV_per_atom": -1.648, "band_gap_with_spin_orbit_eV": 0.0, "states_at_fermi_level_with_spin_orbit_per_eV_per_atom": 0.4, "dimensions_of_bonding": 3, "is_polar": false, "nearest_neighbours_Å": {"Ba–P": 3.15, "Ba–I": 3.45}, "neighbours": {"Ba1": "2 P at 3.18 Å and 4 I (2 at 3.45 and 2 at 3.70 Å) [BaP₂I₄ octahedron, angles 80 to 97°]", "Ba2": "1 P at 3.15 Å and 5 I (4 at 3.45 and 1 at 3.72 Å) [BaPI₅ octahedron, angles 85 to 95°]", "P": "6 Ba (2 at 3.15 and 4 at 3.18 Å)", "I1": "6 Ba (4 at 3.70 and 2 at 3.72 Å)", "I2": "6 Ba at 3.45 Å"}, "lowest_mixture_of_other_formulas": [{"formula": "Ba3PI2", "space_group": "C2/m", "share_of_atoms": 0.75, "formation_energy_eV_per_atom": -1.688, "structure_is_from": "OQMD"}, {"formula": "BaI2", "space_group": "Pnma", "share_of_atoms": 0.188, "formation_energy_eV_per_atom": -2.096, "structure_is_from": "the Materials Project"}, {"formula": "Ba", "share_of_atoms": 0.062}], "energy_above_that_mixture_meV_per_atom": 1}, "structure": {"cell": {"a": 9.902, "b": 13.742, "c": 4.762}, "sites": [["Ba", "4g", 0.2864, 0, 0], ["Ba", "4j", 0, 0.2706, 0.5], ["P", "2c", 0.5, 0, 0.5], ["I", "2d", 0, 0, 0.5], ["I", "4e", 0.25, 0.25, 0]], "relaxed_in": "r²SCAN+rVV10", "before_relaxation": {"source": "a calculated one from the Alexandria database", "space_group": "Cmmm", "cell": {"a": 10.083, "b": 13.979, "c": 4.815}, "sites": [["Ba", "4g", 0.2905, 0, 0], ["Ba", "4j", 0, 0.2739, 0.5], ["P", "2c", 0.5, 0, 0.5], ["I", "2d", 0, 0, 0.5], ["I", "4e", 0.25, 0.25, 0]]}}, "notes_on_the_results": {"notes": ["Through its 2 P and 4 I, Ba1 shares edges with 12 Ba, and corners with 6 Ba (Ba–P/I–Ba 180°). Through its 1 P and 5 I, Ba2 shares edges with 12 Ba, and corners with 6 Ba (Ba–P/I–Ba 180°).", "The relaxed crystal is itself among the listed phases, one from Alexandria.", "No moments survive from a start with parallel spins."], "on_the_method": {"known_error": "On compounds with a large volume per atom in our tests, it missed measured formation enthalpies by 0.06 eV per atom and volumes by 1.7% on average. Its competing phases and elements may have used any of our builds. Put on one zero, their energies agreed within 0.13 meV per atom in nine of ten, but about one magnetic run in fifty ended in another state."}}, "run_times": {"relaxation_and_ground_state": ["The learned potential PET-MAD, first guess at the structure, which DFT may not use (8 atoms): 12 s on 4 vCPUs (AMD EPYC).", "r²SCAN+rVV10 single point, 3 runs (8 atoms): from 8 s (120 k-points, light settings) to 19 s (120 k-points, spin-polarised, light settings) on 4 vCPUs, summing to 39 s.", "r²SCAN+rVV10 relaxation, 2 runs (8 atoms): 10 s (120 k-points, 6 steps) and 17 s (288 k-points, 5 steps) on 16 vCPUs (AMD EPYC).", "r²SCAN+rVV10 single point with band energies (8 atoms, 128 k-points, bands at 136 k-points): 12 s on 16 vCPUs (AMD EPYC).", "r²SCAN+rVV10 single point with density of states (8 atoms, 54 k-points, 432-point k-mesh for the density of states): 16 s on 16 vCPUs (AMD EPYC).", "r²SCAN+rVV10+SOC single point with density of states (8 atoms, 54 k-points, 432-point k-mesh for the density of states): 15 s on 16 vCPUs (AMD EPYC).", "Together these used 22 vCPU-minutes."]}}